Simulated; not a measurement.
{"formula": "PaTi6Sn4", "space_group": "R-3m", "property": "relaxed structure and formation energy", "method": {"name": "r²SCAN", "program": "dft", "known_error": "On compounds of Pa to Cm in our tests, with or without rVV10, it missed over 50 measured formation enthalpies by 0.07 to 0.08 eV per atom and 147 volumes by 2.2% on average. Its competing phases and elements may have used any of our builds. Put on one zero, their energies agreed within 0.13 meV per atom in nine of ten, but about one magnetic run in fifty ended in another state."}, "notes": ["A learned potential took the relaxation's first steps, and DFT finished it. No distortion of lower symmetry was looked for, except any that an order of spins or orbitals brings, so the crystal may be unstable against one.", "The values with spin–orbit coupling rest on a further run, with no atom moved and the spins started along c. All the others leave it out. With Pa to Cm we haven't tested the coupling's effect on the formation energy against measurement, and it can differ much between functionals and between programs.", "The hull is built from a list of measured and predicted phases of these elements, in the same method. Most of those were relaxed by a learned potential and then loosely by DFT, which in a few left the potential's cell as it was.", "In our tests the cohesive energies of 22 transition metals missed by 0.4 eV per atom on average, and a compound carries its elements' errors in proportion.", "In our tests the cohesive energies of Th to Cm missed by up to 1 eV per atom.", "The states at the Fermi level are averaged over about 0.1 eV.", "A label such as Sn1 counts that element's sites, in the structure's order.", "Our list of phases has no other structure of this formula, so none was compared.", "Few compounds of Pa have been made, so a missing competing phase is likelier than usual.", "r²SCAN puts grey tin, the reference for Sn, about 0.1 eV per atom too far below white tin, the metal (against the real difference in Mehl et al., arXiv:2010.07168). So a metal's formation energy can be about 0.1 eV too high for each Sn atom, as our fit to measured intermetallics also finds, with a wide scatter. That changes its energy above the hull only where elemental Sn is a competing phase.", "A partly filled 5f shell has several states in r²SCAN, and a calculation can end in one that is up to 0.1 eV per atom above the lowest, with another gap and another ranking of the magnetic orders. In our tests, r²SCAN's volumes for metals with moments on uranium, plutonium or americium ran from 6% too small to 15% too large.", "Protactinium has no stable isotope, so this crystal is radioactive.", "DFT can miss strong correlation in the 5f bands of protactinium, so the real states at the Fermi level may be quite different.", "r²SCAN can give a metal moments that are too large, or that the real one lacks, and can choose the wrong order."], "caution": "Some of these results are doubtful; see the notes after them.", "structure": {"cell": {"a": 5.786, "c": 23.007}, "sites": [["Pa", "3a", 0, 0, 0], ["Ti", "18h", 0.1609, 0.8391, 0.4368], ["Sn", "6c", 0, 0, 0.1307], ["Sn", "6c", 0, 0, 0.3319]], "relaxed_in": "r²SCAN", "before_relaxation": {"source": "a guess, made by putting other elements into another crystal's structure, and relaxing or resizing it with learned potentials", "space_group": "R-3m", "cell": {"a": 5.753, "c": 23.082}, "sites": [["Pa", "3a", 0, 0, 0], ["Ti", "18h", 0.1627, 0.8373, 0.4364], ["Sn", "6c", 0, 0, 0.1303], ["Sn", "6c", 0, 0, 0.3325]]}}, "values": {"formation_energy_eV_per_atom": -0.396, "energy_above_hull_meV_per_atom": 0, "cohesive_energy_eV_per_atom": 4.72, "band_gap_eV": 0.0, "states_at_fermi_level_per_eV_per_atom": 0.62, "unenhanced_sommerfeld_coefficient_mJ_per_K2_per_mol_of_atoms": 1.47, "density_g_per_cm3": 7.42, "volume_Å3_per_atom": 20.21, "magnetic_order": "ferrimagnetic", "kind_of_order_is_decided_in_this_method": true, "net_moment_μB_per_formula_unit": 4.42, "formation_energy_with_spin_orbit_eV_per_atom": -0.4, "band_gap_with_spin_orbit_eV": 0.0, "states_at_fermi_level_with_spin_orbit_per_eV_per_atom": 0.69, "dimensions_of_bonding": 3, "is_polar": false, "nearest_neighbours_Å": {"Ti–Ti": 2.79, "Ti–Sn": 2.86, "Pa–Sn": 3.01}, "neighbours": {"Pa": "8 Sn (2 at 3.01 and 6 at 3.34 Å)", "Ti": "6 Ti (2 at 2.79, 2 at 2.99 and 2 at 3.32 Å) and 5 Sn at 2.86 to 2.96 Å", "Sn1": "9 Ti (3 at 2.86 and 6 at 2.96 Å) and 1 Pa at 3.01 Å", "Sn2": "6 Ti (3 at 2.90 and 3 at 2.92 Å), 3 Pa at 3.34 Å and 3 Sn at 3.34 Å"}, "shortest_distances_of_other_pairs_Å": {"Pa–Ti": 3.75}, "lowest_mixture_of_other_formulas": [{"formula": "Ti2Sn", "space_group": "P6_3/mmc", "share_of_atoms": 0.744, "formation_energy_eV_per_atom": -0.382, "structure_is_from": "the Materials Project"}, {"formula": "Pa5Sn4", "space_group": "P6_3/mcm", "share_of_atoms": 0.149, "formation_energy_eV_per_atom": -0.297, "structure_is_by_analogy": true}, {"formula": "PaTi6Sn6", "space_group": "P6/mmm", "share_of_atoms": 0.107, "formation_energy_eV_per_atom": -0.394, "structure_is_from": "Alexandria"}], "energy_above_that_mixture_meV_per_atom": -25}, "notes_on_the_results": {"notes": ["The formation energy is relative to tetragonal Pa, ω-Ti (lower in r²SCAN than its usual form) and grey Sn.", "The relaxed crystal is itself among the listed phases, one built by analogy with a form of CeTi₆Sn₄.", "The moments on protactinium are the spins alone, without the orbital moment, which opposes the spin and is usually as large or larger. The real moments on protactinium, and their order, may be quite different, and in many such metals they vanish."]}, "run_times": {"relaxation_and_ground_state": ["The learned potential PET-MAD, first guess at the structure, which DFT may not use (11 atoms): 17 s on 4 vCPUs (AMD EPYC).", "r²SCAN single point, 6 runs (11 atoms): from 14 s (196 k-points, light settings) to 2.5 min (196 k-points, spin-polarised, light settings) on 4 vCPUs (Intel Xeon), summing to 4.9 min.", "r²SCAN single point, 16 runs (spin-polarised): from 10 s (22 atoms, 100 k-points, light settings) to 98 s (11 atoms, 196 k-points, light settings) on 16 vCPUs, summing to 10 min.", "r²SCAN relaxation (11 atoms, 196 k-points, spin-polarised, 6 steps): 96 s on 16 vCPUs (Intel Xeon).", "r²SCAN single point with band energies (11 atoms, 500 k-points, bands at 151 k-points, spin-polarised): 41 s on 16 vCPUs (Intel Xeon).", "r²SCAN single point with density of states (11 atoms, 108 k-points, 864-point k-mesh for the density of states, spin-polarised): 13 s on 16 vCPUs (Intel Xeon).", "r²SCAN+SOC single point with density of states (11 atoms, 108 k-points, 864-point k-mesh for the density of states): 85 s on 16 vCPUs (Intel Xeon).", "Together these used 4.1 vCPU-hours."]}}